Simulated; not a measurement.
{"property": "formation energy and charge levels of a defect in a 2D semiconductor or insulator", "host": "monolayer MoS₂ (2H)", "formula": "MoS2", "defect": "Co on a site of Mo beside a vacancy on a site of S", "symbol": "Co_Mo–v_S", "series": ["Atoms on a site of Mo, beside a vacancy on a site of S, in monolayer MoS₂, with what is put in changing", "Monolayers with Co on the site of a cation beside a vacancy on the site of an anion, with the host changing"], "method": "Plane-wave PAW DFT in our DFT code, on a free-standing monolayer that repeats only in its plane, with no symmetry and no vibrations. r²SCAN+rVV10 made 102 rough relaxations in a cell of 48 sites at one k-point, from different sites, remade bonds, random moves and net spins, and from the lowest neutral shapes among 120 relaxations in the learned potential PET-MAD and in another. r²SCAN+rVV10 relaxed the lowest few at each charge in the main cell of 108 sites at Γ, and HSE06, which has no dispersion here, relaxed the lowest few of those, and each charge's shape at the next. r²SCAN+rVV10 also tried HSE06's lowest. rev-vdW-DF2 relaxed only r²SCAN+rVV10's lowest, or failing that HSE06's. Each of these three functionals has its own lattice, which is held. Forces were brought under 0.025 eV/Å. The charges from −2 to +2 were tried. The screened hybrid is a single point on HSE06's structure. It is r²SCAN with a share of exact exchange that follows the sheet's calculated screening, from 6% at short range to 100% at long range. Spin–orbit coupling is only in the values that name it, which are single points with any moment along the normal. Each listed charge's lowest state in the main cell was tested by our DFT code's search for lower electronic states. A charged cell is corrected to a lone defect by our own form of the dielectric-slab correction (after Komsa and others, Phys. Rev. X 4, 031044), with r²SCAN+rVV10's static polarisabilities and the far atoms' potentials.", "lab_check_and_known_error": "This kind missed its lab check for levels, sites and ionisation energies, and passed it for the type of doping. The levels were measured by tunnelling in Mo and W dichalcogenides on substrates, while these sheets are free, and are themselves uncertain by 0.1 to 0.35 eV. With spin–orbit shifts added, HSE06's one-electron levels missed 21 measured depths by 0.30 eV on average (14% of the gap, against a mark of 10%), mostly by being shallower, and ordered 87% of clearly different pairs rightly. Its charge transition levels missed 12 by 0.29 eV (15%), the screened hybrid's by 0.27 (14%), and both ordered only 55% rightly. HSE06 had the measured type of doping in 24 of 26 cases, and the site, shape or spin in 10 of 14, some of them measured on thicker crystals, and two hosts' ionisation energies missed by 3% on average. Before doubtful measurements were set aside those were 25 of 29, 10 of 15 and, for three hosts, 6%. No formation energy was checked against a measurement. In r²SCAN+rVV10, and mostly in Mo and W dichalcogenides, a cell about twice as large moved formation energies and levels by 0.02 eV on average (under 1% of the mean energy or gap), though a shallow carrier's can move by 0.2. In that functional VASP repeated 49 formation energies to 0.02 eV on average (0.7% of their mean size), and 99 levels to under 0.01 eV (0.3% of the gap). In 59 cases from across this kind, a search with three times the starts found an HSE06 state that was over 0.1 eV lower (4% of a typical gap) at 10 of 195 charges, by up to 0.85 eV, though at none in a Mo or W dichalcogenide.", "definitions": "A defect counts as named while its guests stay near their sites and no other atom leaves its own by most of a bond. Other defects of the same atoms, such as swaps, weren't searched in full. Charge transition levels are thermodynamic, between the lowest shapes and spins found at each charge, and include the weakly screened energy of charging a sheet in vacuum. Of the band gaps, only the screened hybrid's and G₀W₀'s have that energy too, so a level just beyond another method's edge (a negative depth) can be inside a free sheet's gap. The screened hybrid's depths can be a few tenths of an eV too large, as its gap is mostly wider than G₀W₀'s and lacks spin–orbit coupling. A substrate or a dielectric would narrow the gap, and make donors and acceptors shallower. A carrier spreads over the cell if its mean weight on the outer half of the atoms is over 60% of that on all. A charge that is only such a carrier isn't counted, and a method that doesn't hold a charge has no value for its levels. A defect that is positive at mid-gap acts as a donor, and one that is negative as an acceptor, while a neutral one may still be a deep trap. There two charges are given where a level lies within 0.1 eV, and a neutral defect's spread carrier counts as given up. The screening length is 2π times the in-plane polarisability. One-electron levels are Kohn–Sham eigenvalues above that method's valence band, aligned by the far atoms with no charge correction. They're among the ten bands on either side of the last filled one, less those that spread over the cell. Without spin or spin–orbit coupling each holds two electrons. HSE06's solid reservoirs have r²SCAN+rVV10's cells, which are scaled to its own minimum unless they hold layers, chains or molecules. In a limit that is rich in one of the host's elements, the monolayer sets the other's, and no further compound is considered. A method in which the monolayer is unstable against its elements has no such limits. Heights count from the bent sheet, and nearest atoms are in Å from the defect's middle, with z along the normal. Moments are Hirshfeld's. A small v is a vacancy.", "notes": ["The functionals differ over magnetic metals, and HSE06 suits them least, so formation energies from metallic Co are less sure, though the levels don't rest on that. In HSE06, r²SCAN+rVV10 and rev-vdW-DF2 that metal has 2.0, 1.7 and 1.6 μB, and a cohesion of 3.2, 4.9 and 5.2 eV an atom.", "Co_Mo–v_S(+1) has opposed moments in HSE06, which favours them, so it may be a broken-symmetry stand-in for the true spin state. Its largest moment is 0.6 μB there, and 0.4 in r²SCAN+rVV10.", "Co_Mo–v_S(-1) is counted, in r²SCAN+rVV10 and the runs that start from it, with another shape. There: One S lies 1.20 Å inwards and 0.47 Å sideways from a site of S, with 1 Co at 2.08 Å and 2 Mo at 2.24 Å. One Co lies 0.11 Å along the normal and 0.71 Å sideways from a site of Mo, with 5 S at 2.08 and 2.20 (×4) Å and 4 Mo at 2.66 (×2) and 3.34 (×2) Å. A site of S is empty, and around it Mo–Mo is 3.39 Å, against 3.17 Å in the perfect sheet.", "In r²SCAN+rVV10 the level to the charge +2 lies well inside the valence band, and isn't listed.", "In the screened hybrid the charge -2 is stable over less than 0.15 eV, which is within the method's error."], "host_values": {"lattice_constants_Å": {"HSE06": [3.15], "r²SCAN+rVV10": [3.172], "rev-vdW-DF2": [3.17]}, "bonds_in_HSE06_Å": {"Mo–S": [2.39]}, "band_gap_eV": {"HSE06": 2.22, "screened hybrid": 2.75, "r²SCAN+rVV10": 1.77, "rev-vdW-DF2": 1.73, "r²SCAN+rVV10 with spin–orbit coupling": 1.73, "G₀W₀ from r²SCAN, on HSE06's structure": 2.49}, "valence_band_from_the_vacuum_eV": {"HSE06": -6.38, "screened hybrid": -6.66, "r²SCAN+rVV10": -6.16, "rev-vdW-DF2": -6.16, "r²SCAN+rVV10 with spin–orbit coupling": -6.12}, "static_screening_length_in_r²SCAN+rVV10_Å": 42.2, "formation_energy_eV_per_formula_unit": {"HSE06": -2.92, "r²SCAN+rVV10": -2.78, "rev-vdW-DF2": -2.68}}, "formation_energy_when_neutral_eV": {"from hcp Co, bcc Mo and α-S": {"HSE06": 5.53, "r²SCAN+rVV10": 5.25, "rev-vdW-DF2": 4.95}, "on the two limits": "They are lower bounds, since a guest's own compounds with the host's elements may form first, which can raise them by several eV.", "Mo-rich, with Co from hcp Co": {"HSE06": 4.07, "r²SCAN+rVV10": 3.86, "rev-vdW-DF2": 3.61}, "S-rich, with Co from hcp Co": {"HSE06": 2.61, "r²SCAN+rVV10": 2.47, "rev-vdW-DF2": 2.27}}, "energy_to_part_it_into_its_two_neutral_defects_eV": {"HSE06": 1.85, "r²SCAN+rVV10": 1.92, "rev-vdW-DF2": 1.92}, "charge_with_the_Fermi_level_at_mid_gap": {"HSE06": "0", "screened hybrid": "0", "r²SCAN+rVV10": "0", "rev-vdW-DF2": "0"}, "charges_stable_within_the_gap": {"HSE06": [1, 0, -1], "screened hybrid": [1, 0, -1, -2]}, "charge_transition_levels": [{"transition": "(+1/0)", "from_the_vacuum_eV": {"HSE06": -5.96, "screened hybrid": -5.91, "r²SCAN+rVV10": -5.91, "rev-vdW-DF2": -5.86, "r²SCAN+rVV10 with spin–orbit coupling": -5.9}, "above_the_valence_band_eV": {"HSE06": 0.41, "screened hybrid": 0.75, "r²SCAN+rVV10": 0.25, "rev-vdW-DF2": 0.3, "r²SCAN+rVV10 with spin–orbit coupling": 0.22}, "below_the_conduction_band_eV": {"HSE06": 1.81, "screened hybrid": 2.0, "r²SCAN+rVV10": 1.51, "rev-vdW-DF2": 1.42, "r²SCAN+rVV10 with spin–orbit coupling": 1.51}}, {"transition": "(0/-1)", "caution": "Some of these results are doubtful; see the notes after them.", "from_the_vacuum_eV": {"HSE06": -4.95, "screened hybrid": -4.88, "r²SCAN+rVV10": -4.89, "rev-vdW-DF2": -4.76, "r²SCAN+rVV10 with spin–orbit coupling": -4.89}, "above_the_valence_band_eV": {"HSE06": 1.43, "screened hybrid": 1.78, "r²SCAN+rVV10": 1.27, "rev-vdW-DF2": 1.4, "r²SCAN+rVV10 with spin–orbit coupling": 1.23}, "below_the_conduction_band_eV": {"HSE06": 0.79, "screened hybrid": 0.98, "r²SCAN+rVV10": 0.5, "rev-vdW-DF2": 0.32, "r²SCAN+rVV10 with spin–orbit coupling": 0.5}, "notes_on_the_results": {"caution": ["At the charge -1, r²SCAN+rVV10 has another shape or spin than HSE06, and rev-vdW-DF2 starts from that."]}}, {"transition": "(-1/-2)", "caution": "Some of these results are doubtful; see the notes after them.", "from_the_vacuum_eV": {"HSE06": -3.94, "screened hybrid": -3.91, "r²SCAN+rVV10": -4.01, "rev-vdW-DF2": -3.98, "r²SCAN+rVV10 with spin–orbit coupling": -4.01}, "above_the_valence_band_eV": {"HSE06": 2.43, "screened hybrid": 2.75, "r²SCAN+rVV10": 2.15, "rev-vdW-DF2": 2.19, "r²SCAN+rVV10 with spin–orbit coupling": 2.11}, "below_the_conduction_band_eV": {"HSE06": -0.21, "screened hybrid": 0.01, "r²SCAN+rVV10": -0.38, "rev-vdW-DF2": -0.46, "r²SCAN+rVV10 with spin–orbit coupling": -0.38}, "notes_on_the_results": {"caution": ["At the charge -1, r²SCAN+rVV10 has another shape or spin than HSE06, and rev-vdW-DF2 starts from that."]}}], "agreement_of_the_methods": "HSE06, r²SCAN+rVV10 and rev-vdW-DF2 agree on the sign of the formation energy from the elements, and span 0.58 eV, or 10% of the largest. HSE06, screened hybrid, r²SCAN+rVV10 and rev-vdW-DF2 agree on its charge at mid-gap. From the vacuum, the 4 functionals' (+1/0) levels span 0.10 eV, or 5% of HSE06's gap. From the vacuum, the 4 functionals' (0/-1) levels span 0.19 eV, or 9% of HSE06's gap. From the vacuum, the 4 functionals' (-1/-2) levels span 0.10 eV, or 5% of HSE06's gap.", "states": [{"charge": 1, "method": "HSE06", "net_spin_μB": 0, "structure": "One Co lies 0.16 Å along the normal and 0.31 Å sideways from a site of Mo, with 5 S at 2.20, 2.22, 2.24, 2.26 and 2.29 Å and 4 Mo at 2.90 (×2), 3.14 and 3.19 Å. A site of S is empty, and around it Mo–Mo is 3.14 Å, against 3.15 Å in the perfect sheet. The two sites are 2.39 Å apart.", "largest_moments_μB": ["Mo -0.59", "Mo 0.56", "Co 0.52", "Mo -0.17", "Mo -0.11", "Mo -0.09", "S -0.06"], "Bader_charges_e": ["Co +0.56"], "one_electron_levels_in_the_gap_eV": {"HSE06": ["1.12: up, empty, 59% on Mo, 33% on S, 8% on Co", "1.51: up, empty, 47% on Mo, 37% on S, 16% on Co", "1.55: up, empty, 63% on Mo, 30% on S, 7% on Co", "2.02: up, empty, 71% on Mo, 27% on S", "1.19: down, empty, 55% on Mo, 33% on S, 12% on Co", "1.52: down, empty, 62% on Mo, 30% on S, 8% on Co", "1.97: down, empty, 68% on Mo, 24% on S, 7% on Co", "2.22: down, empty, 52% on Mo, 30% on S, 18% on Co"], "r²SCAN+rVV10 with spin–orbit coupling": ["0.07 (×2): filled", "0.68 (×2): empty", "1.05 (×2): empty", "1.16 (×2): empty", "1.50 (×2): empty", "1.71 (×2): empty"]}, "charge_correction_eV": 0.75, "nearest_atoms": ["Co 0.01 -1.06 -0.22", "S -0.01 0.91 -1.38", "S -1.50 -1.56 1.39", "S 1.48 -1.58 1.39", "S 1.57 -1.70 -1.63", "S -1.59 -1.70 -1.63", "Mo 1.56 2.03 -0.09", "Mo -1.58 2.03 -0.09", "Mo 1.57 -3.49 -0.06", "Mo -1.58 -3.48 -0.05", "S 3.06 1.07 1.49", "S -3.08 1.07 1.49", "S 1.53 3.76 1.54", "S -1.55 3.76 1.54", "Mo 3.13 -0.76 -0.08", "Mo -3.16 -0.76 -0.07", "S -0.01 -4.42 -1.59"], "next_states_found": [{"higher_by_eV": {"HSE06": 0.07}, "net_spin_μB": 2, "structure": "One Co lies 0.16 Å along the normal and 0.34 Å sideways from a site of Mo, with 5 S at 2.21 (×2), 2.25 (×2) and 2.29 Å and 4 Mo at 2.88 (×2) and 3.18 (×2) Å. A site of S is empty, and around it Mo–Mo is 3.18 Å, against 3.15 Å in the perfect sheet. The two sites are 2.39 Å apart."}, {"higher_by_eV": {"HSE06": 0.26}, "net_spin_μB": 0, "structure": "One S lies 1.35 Å sideways from a site of Mo, with 1 Co at 2.05 Å and 2 Mo at 2.23 Å. From it, that site's other neighbours are 4 S at 3.20 Å. One Co lies 0.70 Å sideways from a site of Mo, with 5 S at 2.05 and 2.21 (×4) Å and 4 Mo at 2.67 (×2) and 3.24 (×2) Å. A site of S is empty, and around it Mo–Mo is 3.17 Å, against 3.15 Å in the perfect sheet. A site of S is empty, and around it Mo–Mo is 3.17 Å, against 3.15 Å in the perfect sheet. Its moments are opposed (a broken-symmetry state), so this isn't a true gap between multiplets."}]}, {"charge": 0, "method": "HSE06", "net_spin_μB": 1, "structure": "One Co lies 0.16 Å along the normal and 0.40 Å sideways from a site of Mo, with 5 S at 2.20 (×2), 2.25 (×2) and 2.30 Å and 4 Mo at 2.81, 2.88, 3.06 and 3.34 Å. A site of S is empty, and around it Mo–Mo is 3.17 Å, against 3.15 Å in the perfect sheet. The two sites are 2.39 Å apart.", "largest_moments_μB": ["Co 0.76", "Mo 0.55", "Mo 0.20", "Mo -0.18", "Mo -0.12", "Mo -0.11", "Mo -0.06"], "Bader_charges_e": ["Co +0.59"], "one_electron_levels_in_the_gap_eV": {"HSE06": ["0.06: up, filled, 63% on Mo, 35% on S", "0.43: up, filled, 62% on Mo, 34% on S", "1.65: up, empty, 56% on Mo, 31% on S, 13% on Co", "1.74: up, empty, 53% on Mo, 39% on S, 9% on Co", "2.09: up, empty, 74% on Mo, 24% on S", "0.28: down, filled, 65% on Mo, 32% on S", "1.53: down, empty, 52% on Mo, 32% on S, 16% on Co", "1.83: down, empty, 62% on Mo, 28% on S, 10% on Co", "2.17: down, empty, 73% on Mo, 23% on S"], "r²SCAN+rVV10 with spin–orbit coupling": ["0.21: filled", "0.37: filled", "0.47: filled", "0.97: empty", "1.21: empty", "1.30: empty", "1.35: empty", "1.47: empty", "1.58: empty", "1.67: empty"]}, "nearest_atoms": ["Co -0.06 -1.10 -0.21", "S 0.08 0.90 -1.34", "S 1.52 -1.46 1.36", "S -1.59 -1.71 -1.66", "S -1.49 -1.59 1.40", "S 1.61 -1.62 -1.60", "Mo -1.50 2.03 -0.09", "Mo 1.67 2.02 -0.09", "Mo -1.56 -3.47 -0.06", "Mo 1.64 -3.42 -0.05", "Mo -3.10 -0.73 -0.08", "S -3.01 1.09 1.49", "S -1.47 3.77 1.53", "S 1.62 3.78 1.53", "S 3.18 1.12 1.50", "Mo 3.25 -0.66 -0.09", "S 0.06 -4.37 -1.58", "S 0.05 -4.31 1.50"], "next_states_found": [{"higher_by_eV": {"HSE06": 0.21}, "net_spin_μB": 1, "structure": "One S lies 1.20 Å inwards and 0.44 Å sideways from a site of S, with 1 Co at 2.08 Å and 2 Mo at 2.23 Å. One Co lies 0.10 Å along the normal and 0.69 Å sideways from a site of Mo, with 5 S at 2.08, 2.20 (×3) and 2.21 Å and 4 Mo at 2.65, 2.68, 3.19 and 3.35 Å. A site of S is empty, and around it Mo–Mo is 3.31 Å, against 3.15 Å in the perfect sheet."}, {"higher_by_eV": {"HSE06": 0.37}, "net_spin_μB": 3, "structure": "One S lies 1.55 Å inwards and 0.35 Å sideways from a site of S, with 1 Co at 2.09 Å and 2 Mo at 2.22 Å. One Co lies 0.62 Å sideways from a site of Mo, with 5 S at 2.09 and 2.21 (×4) Å and 4 Mo at 2.70 (×2) and 3.26 (×2) Å. A site of S is empty, and around it Mo–Mo is 3.49 Å, against 3.15 Å in the perfect sheet."}]}, {"charge": -1, "method": "HSE06", "net_spin_μB": 0, "structure": "One Co lies 0.17 Å along the normal and 0.51 Å sideways from a site of Mo, with 5 S at 2.20 (×2), 2.22 (×2) and 2.26 Å and 4 Mo at 2.74 (×2) and 3.27 (×2) Å. A site of S is empty, and around it Mo–Mo is 3.21 Å, against 3.15 Å in the perfect sheet. The two sites are 2.39 Å apart.", "Bader_charges_e": ["Co +0.58"], "one_electron_levels_in_the_gap_eV": {"HSE06": ["0.39: filled, 60% on Mo, 32% on S, 8% on Co", "0.71: filled, 59% on Mo, 34% on S, 7% on Co", "1.91: empty, 65% on Mo, 31% on S, 5% on Co"], "r²SCAN+rVV10 with spin–orbit coupling": ["0.48 (×2): filled", "0.62 (×2): filled", "1.27 (×2): empty", "1.64 (×2): empty"]}, "charge_correction_eV": 0.76, "nearest_atoms": ["Co 0.00 -1.16 -0.22", "S 0.00 0.87 -1.22", "S -1.53 -1.45 1.36", "S 1.53 -1.45 1.36", "S 1.63 -1.60 -1.64", "S -1.63 -1.60 -1.64", "Mo -1.61 2.06 -0.07", "Mo 1.60 2.06 -0.07", "Mo 1.62 -3.38 -0.06", "Mo -1.62 -3.37 -0.06", "S -1.55 3.82 1.53", "S 1.55 3.82 1.53", "S 3.13 1.16 1.50", "S -3.13 1.16 1.50", "Mo 3.22 -0.61 -0.09", "Mo -3.22 -0.61 -0.09", "S 0.00 -4.29 -1.58", "S 0.00 -4.23 1.50"], "next_states_found": [{"higher_by_eV": {"HSE06": 0.04}, "net_spin_μB": 0, "structure": "One S lies 1.03 Å inwards and 0.44 Å sideways from a site of S, with 1 Co at 2.11 Å and 2 Mo at 2.24 Å. One Co lies 0.13 Å along the normal and 0.70 Å sideways from a site of Mo, with 5 S at 2.11 and 2.20 (×4) Å and 4 Mo at 2.65 (×2) and 3.32 (×2) Å. A site of S is empty, and around it Mo–Mo is 3.36 Å, against 3.15 Å in the perfect sheet."}, {"higher_by_eV": {"HSE06": 0.19}, "net_spin_μB": 2, "structure": "One S lies in the sheet's middle plane, in a hollow, with 1 Co at 2.09 Å and 2 Mo at 2.21 and 2.24 Å. One Co lies 0.65 Å sideways from a site of Mo, with 5 S at 2.09 and 2.20 (×4) Å and 4 Mo at 2.66, 2.69, 3.21 and 3.36 Å. A site of S is empty, and around it Mo–Mo is 3.48 Å, against 3.15 Å in the perfect sheet. A site of S is empty, and around it Mo–Mo is 3.48 Å, against 3.15 Å in the perfect sheet."}]}, {"charge": -2, "method": "HSE06", "net_spin_μB": 1, "structure": "One S lies in the sheet's middle plane, in a hollow, with 1 Co at 2.08 Å and 2 Mo at 2.23 Å. One Co lies 0.67 Å sideways from a site of Mo, with 5 S at 2.08 and 2.19 (×4) Å and 4 Mo at 2.66 (×2) and 3.33 (×2) Å. A site of S is empty, and around it Mo–Mo is 3.53 Å, against 3.15 Å in the perfect sheet. A site of S is empty, and around it Mo–Mo is 3.53 Å, against 3.15 Å in the perfect sheet.", "largest_moments_μB": ["Mo 0.67", "Mo 0.66", "Mo -0.22", "Mo -0.22", "Co -0.09", "Mo -0.06"], "Bader_charges_e": ["S -0.69", "Co +0.56"], "one_electron_levels_in_the_gap_eV": {"HSE06": ["0.59: up, filled, 64% on Mo, 29% on S, 7% on Co", "0.68: up, filled, 64% on Mo, 33% on S", "0.87: up, filled, 63% on Mo, 36% on S", "0.09: down, filled, 63% on Mo, 36% on S", "0.61: down, filled, 65% on Mo, 27% on S, 7% on Co", "0.90: down, filled, 64% on Mo, 33% on S"], "r²SCAN+rVV10 with spin–orbit coupling": ["0.03 (×2): filled", "0.07 (×2): filled", "0.11: filled", "0.66 (×2): filled", "0.75: filled", "0.88: filled", "0.91: filled"]}, "charge_correction_eV": 3.0, "nearest_atoms": ["S 0.00 0.32 0.00", "Co 0.00 -1.77 0.00", "S 1.59 -1.99 1.49", "S 1.59 -1.99 -1.49", "S -1.59 -1.99 1.49", "S -1.59 -1.99 -1.49", "Mo 1.77 1.67 0.00", "Mo -1.77 1.67 0.00", "Mo 1.65 -3.85 0.00", "Mo -1.65 -3.85 0.00", "S -1.60 3.44 1.56", "S -1.60 3.44 -1.56", "S 1.60 3.44 1.56", "S 1.60 3.44 -1.56", "S 3.22 0.72 1.59", "S 3.22 0.72 -1.58", "S -3.22 0.72 1.59", "S -3.22 0.72 -1.58", "Mo 3.25 -1.05 0.00", "Mo -3.25 -1.05 0.00", "S 0.00 -4.72 -1.53", "S 0.00 -4.72 1.53"], "next_states_found": [{"higher_by_eV": {"HSE06": 0.26}, "net_spin_μB": 1, "structure": "One Co lies 0.19 Å along the normal and 0.55 Å sideways from a site of Mo, with 5 S at 2.19 (×2), 2.21 (×2) and 2.24 Å and 4 Mo at 2.72, 2.74, 3.27 and 3.31 Å. A site of S is empty, and around it Mo–Mo is 3.31 Å, against 3.15 Å in the perfect sheet. The two sites are 2.39 Å apart."}, {"higher_by_eV": {"HSE06": 0.37}, "net_spin_μB": 3, "structure": "One S lies in the sheet's middle plane, in a hollow, with 1 Co at 2.10 Å and 2 Mo at 2.21 and 2.25 Å. One Co lies 0.67 Å sideways from a site of Mo, with 5 S at 2.10 and 2.20 (×4) Å and 4 Mo at 2.67 (×2), 3.28 and 3.35 Å. A site of S is empty, and around it Mo–Mo is 3.41 Å, against 3.15 Å in the perfect sheet. A site of S is empty, and around it Mo–Mo is 3.41 Å, against 3.15 Å in the perfect sheet."}]}], "lowest_neutral_shapes_of_the_search": [{"method": "r²SCAN+rVV10, roughly, in the small cell", "above_the_lowest_eV": 0.0, "net_spin_μB": 1, "structure": "One Co lies 0.15 Å along the normal and 0.38 Å sideways from a site of Mo, with 5 S at 2.20, 2.22 (×2), 2.25 and 2.27 Å and 4 Mo at 2.85, 2.89, 3.14 and 3.29 Å. A site of S is empty, and around it Mo–Mo is 3.16 Å, against 3.17 Å in the perfect sheet. The two sites are 2.40 Å apart."}, {"method": "r²SCAN+rVV10, roughly, in the small cell", "above_the_lowest_eV": 0.11, "net_spin_μB": 1, "structure": "One S lies 1.31 Å inwards and 0.46 Å sideways from a site of S, with 1 Co at 2.06 Å and 2 Mo at 2.24 Å. One Co lies 0.08 Å along the normal and 0.69 Å sideways from a site of Mo, with 5 S at 2.06, 2.20 (×2) and 2.21 (×2) Å and 3 Mo at 2.65, 2.69 and 3.21 Å. A site of S is empty, and around it Mo–Mo is 3.35 Å, against 3.17 Å in the perfect sheet."}, {"method": "r²SCAN+rVV10, roughly, in the small cell", "above_the_lowest_eV": 0.87, "net_spin_μB": 1, "structure": "One S lies 1.31 Å from the sheet's middle plane, with 1 Co at 2.22 Å and 2 Mo at 2.53 and 2.55 Å. One Co lies 0.24 Å along the normal and 0.37 Å sideways from a site of Mo, with 5 S at 2.18 (×2), 2.23 (×2) and 2.24 Å and 4 Mo at 2.86, 2.91, 3.11 and 3.23 Å. A site of S is empty, and around it Mo–Mo is 3.30 Å, against 3.17 Å in the perfect sheet. A site of S is empty, and around it Mo–Mo is 3.25 Å, against 3.17 Å in the perfect sheet."}], "run_times": ["r²SCAN+rVV10 single point in our DFT code (48 atoms): 16 s on 4 vCPUs (AMD EPYC).", "r²SCAN+rVV10 rough relaxations of the search, up to eight in turn, in our DFT code, 20 runs (47 atoms): 62 to 2,189 s each on 4 vCPUs (AMD EPYC, Intel Xeon).", "relaxations with a learned potential, and not DFT (47 atoms): 11 s on one shared H100.", "relaxations with the learned potential PET-MAD, and not DFT (47 atoms): 91 s on 16 vCPUs (Intel Xeon).", "r²SCAN+rVV10 single point in our DFT code, 6 runs (107 to 108 atoms): 28 to 84 s each on 16 vCPUs (AMD EPYC, Intel Xeon).", "r²SCAN+rVV10 relaxation in our DFT code, 21 runs (107 atoms): 58 to 461 s each on 16 vCPUs (AMD EPYC, AMD EPYC 9755, Intel Xeon).", "HSE06 single point in our DFT code (108 atoms): 13 s on one H200.", "HSE06 relaxation in our DFT code, 12 runs (107 atoms): 215 to 1,824 s each on 16 vCPUs (AMD EPYC 9755, AMD EPYC 9R45, Intel Xeon).", "HSE06 relaxation in our DFT code, 10 runs (107 atoms): 16 to 39 s each on one H100.", "HSE06 search for a lower electronic state in our DFT code, 5 runs (107 atoms): 47 to 95 s each on one H100.", "r²SCAN+rVV10 search for a lower electronic state in our DFT code, 5 runs (107 atoms): 359 to 705 s each on 16 vCPUs (AMD EPYC, Intel Xeon).", "screened hybrid single point in our DFT code (108 atoms): 24 s on one H200.", "screened hybrid single point with a search for a lower electronic state in our DFT code, 4 runs (107 atoms): 53 to 130 s each on one H100.", "rev-vdW-DF2 single point in our DFT code (108 atoms): 21 s on 16 vCPUs (AMD EPYC).", "rev-vdW-DF2 relaxation with a search for a lower electronic state in our DFT code, 4 runs (107 atoms): 69 to 432 s each on 16 vCPUs (AMD EPYC, Intel Xeon).", "r²SCAN+rVV10 spin–orbit single point in our DFT code (108 atoms): 11 s on one H200.", "r²SCAN+rVV10 spin–orbit single point with a search for a lower electronic state in our DFT code, 4 runs (107 atoms): 29 to 44 s each on one H100."]}